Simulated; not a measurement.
{"formula": "V2RhPd2", "space_group": "I4/mmm", "property": "electric field gradients and quadrupole couplings", "method": {"name": "r²SCAN", "program": "our DFT code", "known_error": "In our tests on 74 crystals, none a known magnet or with a U, 83 quadrupole couplings lay typically 10% from the measured ones, but small ones can be far off, and in four salts with nearly degenerate d orbitals Fe's Mössbauer splittings were mostly 1.6 to 3 times too large."}, "notes": ["The gradients are for atoms at rest. Vzz is the tensor's principal value of largest size. A coupling is the size of eQVzz/h, for the isotope's tabulated quadrupole moment Q (Stone, IAEA, INDC(NDS)-0833, 2021).", "The gradient at Pd is what is left of large parts that cancel. In our repeats of gradients over 0.3 × 10²¹ V/m² that passed our other checks, our DFT code's and VASP's sizes differed by over a quarter at 3 of 36 sites of Pd and 12 of 55 of Pt.", "The gradients are those of the magnetic state, whose order, uneven filling of the orbitals or slight distortion can give a site a gradient or an asymmetry that the structure's symmetry forbids. Where it makes a site's atoms differ, the largest is given. An NQR line leaves out the hyperfine field of that order, which would split it."], "caution": "Some of these results are doubtful; see the notes after them.", "structure": {"cell": {"a": 2.722, "c": 18.93}, "sites": [["V", "4e", 0, 0, 0.405], ["Rh", "2a", 0, 0, 0], ["Pd", "4e", 0, 0, 0.1945]], "relaxed_in": "r²SCAN", "starting_structure": "a calculated one from the Alexandria database"}, "values": {"sites": {"V": {"Vzz_1e21_V_per_m2": 2.31, "asymmetry": 0.01, "Vzz_axis": "along c", "isotope": "51V", "quadrupole_coupling_size_MHz": 2.9, "highest_NQR_line_MHz": 0.622}, "Rh": {"Vzz_1e21_V_per_m2": 4.48, "asymmetry": 0.02}, "Pd": {"Vzz_1e21_V_per_m2": 3.95, "asymmetry": 0.01, "isotope": "105Pd", "quadrupole_coupling_size_MHz": 63.1, "highest_NQR_line_MHz": 18.9}}}, "ground_state": {"method": "r²SCAN", "program": "our DFT code", "energy_above_hull_meV_per_atom": 24, "magnetic_order": "antiferromagnetic"}, "notes_on_the_results": {"notes": ["By Löwdin's projections, V's d orbitals hold 3.82 electrons, and dxy + dx²−y² − (dxz + dyz)/2 − dz² is +0.29, with z along the axis of Vzz. These counts move charge from anions to cations, so they compare only between sites with like neighbours, and to about 0.03 electron. A positive imbalance makes Vzz more positive, but uneven p orbitals, which aren't counted, often outweigh it.", "At Rh and Pd, a coarser mesh of k-points may change the gradient by up to a quarter, or by 0.04 × 10²¹ V/m² where it is small.", "The remaining notes are on the crystal's structure and ground state.", "Only some starts reach its moments, and DFT often gives such a metal moments that the real one lacks, so this one's may not be real."]}, "run_times": {"this_property": ["Our DFT code, r²SCAN single point with electric field gradients, 2 runs (10 atoms, spin-polarised): 49 s (1,512 k-points) and 75 s (2,700 k-points) on 16 vCPUs (AMD EPYC).", "Our DFT code, r²SCAN single point (10 atoms, 800 k-points, spin-polarised): 37 s on 16 vCPUs (AMD EPYC).", "Together these used 43 vCPU-minutes."]}}